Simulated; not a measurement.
{"material": "amorphous Sn₆₅In₂₁Zn₁₄ oxide", "nominal_atomic_percent": {"In": 7.62, "O": 63.7, "Sn": 23.59, "Zn": 5.08}, "how_its_cells_were_made": "The learned potential PET-MAD-S 1.6 cooled 6 melts of about 101 atoms (starting temperature 3300 to 3800 K) at 73 to 84 K/ps, with its pressure corrected to DFT's, to 45% of their starting temperature, and then to 300 K in a few ps. VASP, in r²SCAN+rVV10 without spin, then relaxed each glass's atoms and volume at 0 K. Springs kept the hot anions from pairing. So fast a quench leaves more disorder than a real glass has, and the composition may really crystallise or unmix.", "cell": "Number 5 of 6. One cell's values scatter about the glass's.", "atoms_in_the_cell": {"In": 6, "O": 63, "Sn": 24, "Zn": 6}, "structure": {"method": "A learned potential's quench, last relaxed in r²SCAN+rVV10 by our DFT code.", "cubic_cell_side_angstrom": 10.776, "positions_angstrom": {"In": [[2.74, 1.08, 2.84], [5.04, 7.43, 8.09], [0.92, 9.12, 3.61], [3.8, 6.93, 3.19], [0.5, 9.23, 8.39], [10.28, 5.34, 10.36]], "O": [[10.63, 4.55, 1.44], [9.27, 1.71, 4.21], [2.37, 9.41, 7.31], [3.51, 6.26, 7.39], [8.66, 4.87, 3.24], [5.03, 5.74, 1.94], [6.57, 5.89, 4.33], [10.4, 7.14, 3.44], [9.0, 5.4, 5.96], [6.59, 8.74, 8.4], [10.27, 10.11, 4.94], [9.77, 3.43, 9.8], [3.54, 7.85, 9.66], [2.77, 7.8, 1.47], [8.75, 0.59, 7.03], [7.24, 10.62, 2.39], [1.79, 3.32, 8.87], [9.93, 3.03, 7.07], [8.51, 2.3, 1.76], [3.58, 2.28, 0.95], [3.37, 1.4, 7.85], [2.44, 10.35, 4.51], [4.72, 0.41, 3.05], [1.36, 5.97, 9.72], [4.06, 4.76, 10.5], [6.21, 6.57, 9.74], [6.33, 0.41, 8.07], [0.59, 1.63, 2.22], [5.13, 9.25, 0.63], [7.35, 3.19, 8.84], [4.51, 8.39, 6.0], [8.29, 7.9, 6.04], [8.15, 8.44, 3.34], [6.22, 5.4, 7.43], [3.85, 5.34, 4.6], [6.76, 3.16, 6.17], [3.99, 0.11, 9.97], [0.55, 4.05, 4.04], [7.17, 4.25, 0.36], [3.14, 2.98, 3.45], [2.14, 7.56, 4.35], [2.47, 5.33, 1.93], [5.27, 8.39, 3.32], [9.63, 0.89, 10.16], [9.18, 8.77, 8.37], [0.59, 0.56, 7.58], [9.68, 7.28, 10.77], [1.06, 9.4, 10.35], [4.52, 0.65, 5.81], [2.03, 10.25, 1.75], [4.15, 3.39, 6.23], [8.84, 5.83, 8.63], [10.12, 9.78, 2.18], [7.47, 6.89, 1.49], [0.67, 7.51, 7.13], [1.54, 5.0, 6.32], [6.51, 1.33, 0.12], [4.88, 2.97, 8.95], [7.02, 10.24, 5.15], [5.82, 3.34, 2.65], [1.45, 1.95, 5.55], [7.59, 9.25, 0.03], [1.43, 1.25, 10.25]], "Sn": [[10.24, 1.23, 5.91], [8.47, 6.69, 4.4], [0.17, 2.1, 8.91], [6.63, 8.71, 1.86], [6.93, 5.04, 2.24], [10.03, 3.1, 2.72], [2.53, 7.63, 6.31], [8.0, 7.59, 9.7], [5.91, 4.59, 9.59], [7.77, 9.69, 7.0], [8.18, 2.4, 10.6], [8.14, 4.21, 7.37], [3.22, 2.07, 9.76], [5.5, 4.77, 5.62], [2.48, 3.76, 5.1], [8.65, 10.45, 3.73], [2.54, 0.4, 6.39], [5.3, 1.93, 7.21], [0.27, 0.2, 0.78], [3.09, 9.38, 0.21], [6.02, 10.42, 9.94], [4.0, 3.96, 1.9], [2.89, 6.34, 0.11], [5.04, 9.92, 4.61]], "Zn": [[0.71, 5.66, 2.8], [9.61, 7.03, 7.19], [9.47, 7.82, 1.79], [2.14, 5.06, 8.15], [10.61, 4.45, 5.78], [6.14, 1.46, 2.15]]}}, "density": {"method": "The volume that VASP's r²SCAN+rVV10 gave after the learned potential's quench.", "known_error": "It was 4% from the measured density (root mean square) in 45 oxide glasses and dense films.", "g_per_cm3": 6.55}, "thermal_conductivity": {"method": "Calculated by the harmonic theory of Allen and Feldman, in r²SCAN+rVV10 without spin, by our plane-wave PAW DFT code. That relaxed the cell's atoms again at its volume, to 0.003 eV/Å, and found its force constants by perturbation theory, at 500 eV and Γ. They were interpolated to 4×4×4 wavevectors, with the long-ranged forces of the Born charges. A mode's diffusivity sums its couplings to the others by the heat flux, and we gave that sum's delta function a Gaussian's standard deviation of 1.1 meV, which is four spacings of the lower half of the modes. The modes have Bose–Einstein statistics, and the structure is frozen at every temperature. Anharmonicity, the long free paths of sound waves, any electrons' heat and a film's interfaces are left out.", "known_error": "It usually reads low, and it failed its check on films. For about 55 bulk oxide glasses at room temperature, it gave a median 0.8 of the measured value, and 0.65 to 1.1 for eight in ten. About a quarter of those were measured as diffusivities, which we multiplied by our own heat capacities. For 19 oxide and nitride films the median was 0.8 too, but that range was 0.5 to 1.6, and it predicted the changes between one laboratory's films no better than assuming none. In–Zn and In–Ga–Zn oxides read 0.45 to 0.75, and no oxide of Hf or Zr could be checked. Other temperatures are nearly unchecked, and the cold values can be much lower still, as Si₃N₄'s was at 100 K.", "at_300_k_w_per_m_k": 0.813, "along_x_y_and_z_at_300_k_w_per_m_k": [0.815, 0.812, 0.812], "by_temperature_w_per_m_k": {"100 K": 0.44, "150 K": 0.588, "200 K": 0.691, "250 K": 0.763, "300 K": 0.813, "400 K": 0.874, "500 K": 0.907, "600 K": 0.927}}, "dielectric_response": {"method": "Perturbation theory in r²SCAN+rVV10 by our DFT code, on a shifted 2×2×2 mesh, with the ions' part from the harmonic modes at Γ. One soft mode can dominate that part in a cell.", "known_error": "These weren't themselves checked against measurements. In 356 oxide cells both constants were a median 2% above those of a method in VASP, whose static constant erred by about 25% against measured oxides. That one was 1.6 to 1.8 times too high for five of nine films with much La or Zr, and only 0.4 to 0.6 of the four highest measured constants, those of Nb₂O₅, SrTa₂O₆, LaLuO₃ and a bismuth borate.", "electronic_dielectric_constant": 4.38, "static_dielectric_constant": 14.4, "mean_born_charges_e": {"In": 3.36, "O": -2.09, "Sn": 4.11, "Zn": 2.17}}, "run_times": ["r²SCAN+rVV10 relaxation, perturbation theory with a field and Allen–Feldman sums in our DFT code (99 atoms): 654 s on 16 vCPUs (AMD EPYC)."]}